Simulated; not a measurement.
{"material": "amorphous SiO₂/largely crystalline HfO₂ with an oxide layer of 75% Tc and 25% B", "family": "dipole layers between amorphous silica and largely crystalline hafnia", "design": {"dopant": "B", "codopant": "Tc", "share": 75}, "added_cations_1e14_per_cm2": {"B": 1.81, "Tc": 5.44}, "method": "Learned potentials made this structure. NEP89 quenched the two films, and PET-MAD relaxed them, and then, with every mass set to 25 u, melted the middle of the stack at 5000 K, held it at 3200 K for 4.5 ps, cooled it to 1400 K in 9 ps and then to 100 K, and relaxed it. r²SCAN at 500 eV (PAW, Γ point, dipole correction) then relaxed it for up to 12 steps, towards 0.12 eV/Å. Atoms tagged 0 stayed where the potentials put them, and those tagged 2 moved as one body. The undoped stacks' and crystalline oxides' values were calculated beforehand in the DFT code, with the same PAW files. A threshold shift is the vacuum step of a blank, which is the same stack with a layer of HfO₂, less this stack's. In trials with Tc alone, no chain of bonds joined the silica to the hafnia in 8 of 11 cells. The shift of such a cell is that of two separate faces with the oxide between them, and not of a bonded gate stack.", "check_against_measurements": "This method missed its check: for six elements, differences between mean shifts were 0.32 V off, where 0.25 was allowed and predicting no change gives 0.44. That supports a large change's direction, and not its size. The other quantities are unchecked. No measured shift was compared for B. No measured shift was compared for Tc.", "limits": "There is no silicon channel, gate metal or fixed charge, and the layer was put at the interface by hand. The potentials have no explicit long-range electrostatics. PET-MAD's energies favour large dipoles more than r²SCAN's do, so it probably exaggerates differences between layers. The slab's free faces can set its gap. The melt's height is fixed by an assumed volume for each oxide, which the added thickness mostly repeats.", "note": "This is one small glass. Its step scatters from glass to glass by 0.6 to 1.2 V, depending on the layer, so only the mean of many is a prediction. A state's shares are as the DFT code divides it among the atoms, and another division would give other shares.", "zero_of_the_shifts": "The blank only adds HfO₂ to HfO₂, which should shift nothing, yet its vacuum step lies 0.26 ± 0.05 V from that of the stack with no layer, for an unknown cause. So the zero of these shifts is unsure by about that much, and those from the blank were mostly more negative than the measured ones.", "r2SCAN": {"vacuum_step_hafnia_less_silica_eV": -2.134, "slab_gap_eV": 0.268, "highest_filled_state_shares": {"Si": 0.0, "O": 0.35, "Hf": 0.04, "Tc": 0.61, "B": 0.0}, "lowest_empty_state_shares": {"Si": 0.02, "O": 0.49, "Hf": 0.0, "Tc": 0.49, "B": 0.0}, "threshold_shift_V": 0.867, "largest_force_left_eV_per_angstrom": 0.099, "dopants": {"B": {"effective_coordination_number": 2.93, "oxygen_bond_angstrom": 1.364, "share_of_its_oxygens_on_Si": 0.17, "share_of_its_oxygens_on_Hf": 0.67}, "Tc": {"effective_coordination_number": 3.85, "oxygen_bond_angstrom": 1.747, "share_of_its_oxygens_on_Si": 0.07, "share_of_its_oxygens_on_Hf": 0.48}}, "Si_O_Si_bridges": 46, "oxygens_on_one_Si": 5, "O_O_bonds": 1}, "structure_from_the_learned_potentials": {"cell_angstrom": [10.5, 10.5, 32.0], "elements": "Si O Si O O O O O O Si O O Si O O O Si O O O Si O O O Si O O O O O Si O Si Si Si Si Si Si O O O O O Si Si O O O Si O O Si O Si Si O O Si O Si O O O O Si O O O O O Si O O O O Hf O O O O Hf O O Hf O Hf Hf O O O O O Hf O Hf O Hf O Hf Hf Hf O Hf O Hf O Hf O Hf O O Hf O O Hf O Hf O O O O O O Hf Hf Hf Hf O O O O Hf O O O O O O O O O Hf O O O Tc O O Tc O O O O O O Tc O O O O O Tc O Tc O O Tc B O O O O O O O B", "tags": "11010110011110111000000011111010111100011100100100101001100110111001000112222112122212121111211211121212221122211211221112111221122222221111221211111111111111111111111111111111", "positions_angstrom": [[8.379, 4.867, 12.605], [8.156, 3.28, 12.779], [9.562, 9.841, 6.754], [0.319, 6.705, 11.884], [8.583, 8.67, 6.146], [8.124, 5.323, 10.997], [1.264, 1.363, 12.267], [3.155, 3.699, 8.309], [9.185, 4.072, 6.049], [3.816, 5.936, 11.734], [2.046, 0.051, 10.199], [0.328, 9.362, 11.793], [7.982, 7.879, 9.911], [2.905, 9.26, 8.042], [4.174, 9.054, 10.285], [3.324, 2.805, 11.552], [2.713, 9.2, 9.602], [1.441, 1.63, 7.745], [7.373, 2.01, 6.229], [2.531, 6.176, 7.759], [7.741, 3.559, 6.68], [5.068, 5.57, 8.039], [2.299, 7.861, 5.818], [6.284, 1.317, 8.5], [1.605, 10.378, 11.764], [1.251, 2.912, 10.026], [9.59, 7.906, 9.888], [4.914, 4.787, 12.121], [7.762, 0.566, 12.669], [8.574, 0.166, 7.771], [7.099, 9.642, 12.307], [7.752, 3.458, 8.336], [4.23, 8.935, 11.908], [6.799, 2.607, 9.343], [4.846, 3.299, 11.493], [7.376, 2.04, 12.112], [7.122, 0.737, 7.244], [2.515, 6.272, 6.142], [0.587, 4.054, 7.765], [2.873, 9.623, 12.507], [5.784, 2.262, 12.306], [3.546, 5.7, 10.137], [2.121, 0.061, 5.841], [1.067, 1.28, 6.176], [0.861, 5.509, 12.932], [4.037, 5.784, 5.665], [10.129, 0.573, 5.842], [1.726, 7.984, 10.042], [3.575, 5.255, 8.593], [0.416, 9.106, 7.266], [5.502, 3.345, 9.984], [7.108, 8.424, 6.845], [0.941, 3.921, 12.413], [5.492, 5.781, 6.478], [1.964, 9.177, 6.716], [7.435, 9.116, 10.822], [5.51, 9.712, 12.52], [1.657, 3.068, 8.481], [7.347, 8.009, 8.405], [1.694, 2.793, 11.581], [7.427, 6.618, 10.894], [6.373, 9.893, 6.686], [4.486, 7.36, 12.173], [2.481, 5.819, 12.542], [0.36, 7.955, 10.927], [0.985, 2.749, 5.467], [1.237, 5.369, 5.593], [7.742, 2.074, 10.539], [6.233, 7.219, 6.212], [6.572, 4.59, 6.152], [0.334, 4.105, 6.164], [9.668, 5.311, 13.366], [2.029, 5.679, 16.768], [2.344, 8.238, 24.713], [0.581, 3.304, 26.528], [4.093, 7.124, 24.999], [5.838, 5.717, 24.514], [7.294, 8.827, 17.104], [6.408, 0.917, 17.622], [7.597, 0.497, 26.465], [5.913, 0.491, 22.373], [4.088, 3.308, 26.526], [0.587, 0.495, 26.47], [4.086, 1.873, 25.001], [6.377, 1.669, 20.826], [0.592, 7.121, 25.006], [9.296, 5.632, 22.398], [7.584, 3.307, 26.524], [0.576, 1.747, 22.835], [3.634, 2.573, 17.119], [0.487, 9.625, 22.535], [5.105, 9.401, 19.096], [9.335, 4.457, 26.101], [7.797, 9.757, 22.434], [5.811, 5.532, 22.358], [2.331, 0.461, 24.516], [9.421, 0.394, 22.395], [5.464, 9.232, 21.63], [9.321, 8.235, 18.566], [2.334, 4.456, 26.101], [2.163, 0.398, 22.269], [5.836, 2.988, 24.706], [0.804, 8.046, 21.137], [4.085, 5.748, 26.467], [0.582, 1.87, 24.999], [4.099, 8.556, 26.528], [7.302, 8.192, 21.295], [0.682, 6.852, 22.845], [5.838, 4.458, 26.095], [7.592, 8.557, 26.526], [5.843, 8.241, 24.704], [2.245, 6.015, 18.664], [2.295, 3.638, 21.106], [9.336, 5.717, 24.52], [2.348, 5.395, 22.479], [7.622, 1.753, 22.911], [9.346, 9.709, 26.097], [9.346, 8.238, 24.712], [7.517, 6.836, 22.874], [0.654, 7.383, 19.107], [7.562, 4.313, 22.784], [0.597, 8.554, 26.533], [10.294, 9.627, 20.04], [4.158, 8.063, 20.403], [0.352, 3.032, 20.994], [7.588, 1.873, 24.995], [5.845, 9.706, 26.096], [5.804, 6.832, 20.806], [1.341, 1.161, 20.538], [5.84, 0.464, 24.514], [7.584, 5.749, 26.473], [7.592, 7.124, 25.0], [4.089, 0.497, 26.469], [2.334, 2.985, 24.716], [9.341, 0.464, 24.509], [2.329, 5.712, 24.518], [10.201, 9.763, 17.579], [9.125, 1.795, 20.913], [4.085, 6.657, 22.915], [4.022, 1.204, 22.719], [0.586, 5.746, 26.478], [2.344, 9.706, 26.101], [6.53, 4.196, 20.577], [9.335, 2.991, 24.708], [1.157, 5.79, 14.569], [5.916, 9.812, 17.558], [3.583, 7.389, 18.67], [9.302, 7.252, 21.085], [0.685, 0.275, 18.764], [2.362, 6.594, 20.865], [7.815, 8.884, 19.575], [0.473, 4.408, 22.512], [3.557, 4.562, 19.326], [5.742, 7.308, 15.147], [2.239, 10.439, 18.281], [7.24, 7.125, 14.462], [9.104, 4.248, 20.861], [8.285, 3.414, 18.424], [3.092, 4.48, 15.023], [4.245, 4.421, 21.697], [7.688, 8.543, 13.419], [4.378, 3.608, 16.016], [8.82, 6.183, 18.299], [7.565, 3.03, 21.32], [5.345, 4.73, 16.828], [2.626, 9.213, 21.191], [9.479, 4.552, 18.142], [3.475, 4.112, 20.562], [0.18, 1.832, 18.333], [8.387, 6.876, 15.642], [5.351, 2.709, 14.986], [7.131, 5.648, 13.46], [9.909, 4.376, 16.544], [4.772, 9.7, 16.338], [0.498, 4.399, 19.146], [2.06, 5.352, 15.441]]}, "structure_after_r2SCAN": {"cell_angstrom": [10.5, 10.5, 32.0], "elements": "Si O Si O O O O O O Si O O Si O O O Si O O O Si O O O Si O O O O O Si O Si Si Si Si Si Si O O O O O Si Si O O O Si O O Si O Si Si O O Si O Si O O O O Si O O O O O Si O O O O Hf O O O O Hf O O Hf O Hf Hf O O O O O Hf O Hf O Hf O Hf Hf Hf O Hf O Hf O Hf O Hf O O Hf O O Hf O Hf O O O O O O Hf Hf Hf Hf O O O O Hf O O O O O O O O O Hf O O O Tc O O Tc O O O O O O Tc O O O O O Tc O Tc O O Tc B O O O O O O O B", "tags": "11010110011110111000000011111010111100011100100100101001100110111001000112222112122212121111211211121212221122211211221112111221122222221111221211111111111111111111111111111111", "positions_angstrom": [[8.322, 4.908, 12.612], [8.104, 3.327, 12.798], [9.562, 9.841, 6.754], [0.392, 6.716, 11.863], [8.583, 8.67, 6.146], [8.005, 5.362, 11.016], [1.262, 1.379, 12.273], [3.155, 3.699, 8.309], [9.185, 4.072, 6.049], [3.798, 5.921, 11.741], [2.065, 0.075, 10.203], [0.338, 9.377, 11.785], [7.979, 7.913, 9.904], [2.905, 9.26, 8.042], [4.186, 9.078, 10.29], [3.296, 2.846, 11.568], [2.725, 9.224, 9.601], [1.441, 1.63, 7.745], [7.373, 2.01, 6.229], [2.531, 6.176, 7.759], [7.741, 3.559, 6.68], [5.068, 5.57, 8.039], [2.299, 7.861, 5.818], [6.284, 1.317, 8.5], [1.61, 10.399, 11.762], [1.242, 2.924, 10.027], [9.585, 7.91, 9.904], [4.934, 4.802, 12.101], [7.748, 0.609, 12.674], [8.574, 0.166, 7.771], [7.109, 9.69, 12.267], [7.752, 3.458, 8.336], [4.228, 8.937, 11.91], [6.787, 2.613, 9.337], [4.826, 3.311, 11.486], [7.344, 2.08, 12.116], [7.122, 0.737, 7.244], [2.515, 6.272, 6.142], [0.587, 4.054, 7.765], [2.883, 9.649, 12.506], [5.751, 2.27, 12.315], [3.515, 5.696, 10.142], [2.121, 0.061, 5.841], [1.067, 1.28, 6.176], [0.848, 5.522, 12.932], [4.037, 5.784, 5.665], [10.129, 0.573, 5.842], [1.732, 8.015, 10.032], [3.575, 5.255, 8.593], [0.416, 9.106, 7.266], [5.478, 3.332, 9.977], [7.108, 8.424, 6.845], [0.877, 3.929, 12.418], [5.492, 5.781, 6.478], [1.964, 9.177, 6.716], [7.441, 9.186, 10.78], [5.53, 9.674, 12.536], [1.657, 3.068, 8.481], [7.347, 8.009, 8.405], [1.668, 2.816, 11.588], [7.396, 6.699, 10.933], [6.373, 9.893, 6.686], [4.431, 7.362, 12.177], [2.504, 5.734, 12.602], [0.371, 7.973, 10.918], [0.985, 2.749, 5.467], [1.237, 5.369, 5.593], [7.727, 2.11, 10.55], [6.233, 7.219, 6.212], [6.572, 4.59, 6.152], [0.334, 4.105, 6.164], [9.62, 5.397, 13.322], [1.764, 6.05, 16.815], [1.98, 8.879, 24.721], [0.217, 3.946, 26.536], [3.729, 7.765, 25.008], [5.474, 6.359, 24.522], [7.523, 9.048, 17.158], [6.777, 1.204, 17.841], [7.233, 1.139, 26.473], [5.563, 1.192, 22.372], [3.725, 3.95, 26.535], [0.223, 1.137, 26.479], [3.722, 2.514, 25.01], [6.073, 2.27, 20.735], [0.229, 7.763, 25.015], [8.9, 6.267, 22.372], [7.221, 3.948, 26.532], [0.239, 2.384, 22.855], [3.802, 2.832, 17.477], [0.137, 10.292, 22.521], [4.958, 9.798, 18.885], [8.971, 5.098, 26.11], [7.409, 10.421, 22.468], [5.476, 6.197, 22.362], [1.967, 1.102, 24.525], [9.034, 1.074, 22.411], [5.099, 10.0, 21.499], [9.003, 8.761, 18.67], [1.971, 5.097, 26.11], [1.799, 1.046, 22.246], [5.473, 3.63, 24.715], [0.483, 8.684, 21.159], [3.721, 6.389, 26.476], [0.219, 2.512, 25.008], [3.735, 9.198, 26.536], [6.917, 8.894, 21.302], [0.326, 7.516, 22.848], [5.474, 5.099, 26.104], [7.228, 9.198, 26.534], [5.479, 8.882, 24.713], [1.899, 6.564, 18.681], [1.958, 4.234, 21.219], [8.972, 6.358, 24.529], [2.005, 6.046, 22.495], [7.262, 2.41, 22.905], [8.982, 10.35, 26.105], [8.982, 8.88, 24.721], [7.15, 7.534, 22.872], [0.329, 7.903, 19.148], [7.221, 5.012, 22.744], [0.234, 9.195, 26.542], [9.991, 10.242, 20.035], [3.81, 8.739, 20.308], [-0.017, 3.688, 21.056], [7.224, 2.514, 25.004], [5.482, 10.347, 26.105], [5.405, 7.557, 20.838], [0.99, 1.794, 20.5], [5.476, 1.106, 24.522], [7.22, 6.391, 26.482], [7.229, 7.765, 25.009], [3.725, 1.139, 26.478], [1.97, 3.626, 24.724], [8.977, 1.105, 24.518], [1.965, 6.354, 24.526], [10.019, 10.26, 17.614], [8.834, 2.444, 20.954], [3.72, 7.303, 22.956], [3.665, 1.867, 22.731], [0.223, 6.387, 26.486], [1.98, 10.348, 26.11], [6.227, 5.092, 20.568], [8.971, 3.632, 24.716], [1.068, 5.881, 14.561], [6.175, 10.157, 17.638], [3.182, 7.989, 18.632], [8.923, 7.944, 21.041], [0.4, 0.853, 18.733], [2.049, 7.238, 20.889], [7.453, 9.595, 19.569], [0.098, 5.081, 22.552], [3.192, 5.13, 19.391], [5.917, 7.545, 15.189], [1.99, 11.047, 18.343], [7.35, 7.23, 14.423], [8.799, 4.948, 20.813], [7.864, 3.921, 18.668], [2.87, 4.545, 15.342], [3.91, 5.066, 21.745], [7.803, 8.59, 13.336], [4.317, 3.855, 16.243], [8.443, 6.701, 18.442], [7.098, 3.714, 21.137], [5.265, 5.1, 16.877], [2.281, 9.867, 21.155], [9.071, 5.059, 18.336], [3.125, 4.703, 20.639], [-0.079, 2.37, 18.191], [8.542, 7.063, 15.56], [5.242, 2.972, 15.153], [7.109, 5.709, 13.524], [9.467, 4.824, 16.735], [5.268, 10.212, 16.236], [0.2, 4.91, 19.189], [1.871, 5.528, 15.561]]}, "run_times": ["melt and quench of 2 cells with the learned potential PET-MAD, 64 runs (176 atoms): 3,810 to 7,221 s each on 4 vCPUs (AMD EPYC).", "r²SCAN relaxation, 127 runs (176 atoms): 197 to 989 s each on 16 vCPUs (AMD EPYC, Intel Xeon).", "HSE06 single point, 3 runs (176 atoms): 1,290 to 1,454 s each on 16 vCPUs (AMD EPYC, Intel Xeon)."]}